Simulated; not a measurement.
{"formula": "EuI3O9", "space_group": "P2_1/c", "property": "refractive index and optical absorption", "method": {"name": "r²SCAN by independent particles, moved to HSE06's gap, without excitons, local fields, phonons or spin–orbit coupling", "program": "dft", "known_error": "We have no test on magnets, and in our tests on 54 other crystals with direct gaps over 1.2 eV, it missed the refractive index measured below the gap by 3% on average."}, "notes": ["Spin–orbit coupling, which is left out, splits a partly filled f shell, and may change the gap and this spectrum markedly.", "The onsets share the error of HSE06's gap. We have no test on trivalent europium, whose empty 4f level may set the gap, and in our tests on three chalcogenides of divalent europium, whose gaps start from 4f levels, HSE06 was 1 to 1.5 eV narrower than the measured gap.", "The remaining notes are on the crystal's structure and ground state.", "r²SCAN puts Eu's filled 4f levels too high, which narrows the gap of a compound of divalent Eu or closes it, and its volume can be 5% too small. It also binds trivalent Eu too weakly, by about 0.6 eV for each Eu atom beyond its usual error, in our test against measurement.", "Beside the open 4f shell of trivalent Ce, Eu or Yb, the gap in r²SCAN usually opens at the 4f levels, and was 4 to 8 times too narrow in our tests on five oxides.", "r²SCAN can choose the wrong magnetic order, or give one to a crystal that really has none."], "caution": "The crystal's structure or ground state is in some doubt; see the notes after the results.", "structure": {"cell": {"a": 8.784, "b": 5.913, "c": 16.7, "beta": 114.64}, "sites": [["Eu", "4e", 0.1385, 0.2295, 0.098], ["I", "4e", 0.0698, 0.1836, 0.3506], ["I", "4e", 0.3587, 0.6419, 0.5221], ["I", "4e", 0.4176, 0.5962, 0.8001], ["O", "4e", 0.0638, 0.0575, 0.702], ["O", "4e", 0.0964, 0.6086, 0.6705], ["O", "4e", 0.0948, 0.088, 0.4594], ["O", "4e", 0.1319, 0.594, 0.4898], ["O", "4e", 0.3347, 0.5941, 0.8833], ["O", "4e", 0.3449, 0.1821, 0.2555], ["O", "4e", 0.3603, 0.0876, 0.9469], ["O", "4e", 0.3662, 0.0061, 0.6323], ["O", "4e", 0.4016, 0.0266, 0.1201]], "relaxed_in": "r²SCAN", "starting_structure": "a calculated one from the Materials Project"}, "values": {"refractive_index_at_long_wavelengths": 2.0, "electronic_permittivity": 4.01, "refractive_index_at_589_nm": 2.09, "refractive_index_at_589_nm_by_polarisation": {"along b": 2.03, "at 3° from c": 2.04, "nearly perpendicular to the bc plane": 2.19}, "birefringence_at_long_wavelengths": 0.119, "birefringence_at_589_nm": 0.16, "abbe_number": null, "onset_of_direct_absorption_at_1_per_μm_eV": 2.71, "onset_above_band_gap_eV": 0.03, "onset_of_direct_absorption_at_10_per_μm_eV": 2.81, "direct_absorption_at_589_nm_per_μm": 0, "efficiency_of_an_ideal_solar_cell_0.5_μm_thick_by_direct_absorption_percent": 8.5}, "ground_state": {"method": "r²SCAN", "program": "dft", "energy_above_hull_meV_per_atom": 0, "magnetic_order": "ferromagnetic", "kind_of_order_is_decided_in_this_method": false}, "notes_on_the_results": {"notes": ["Every transition is moved up by 2.28 eV, which makes the least direct gap 2.69 eV, as in HSE06. That is also its band gap, to within 0.02 eV.", "The transition across r²SCAN's least direct gap, at Γ, is forbidden or nearly so: its Kane energy 2|p|²/m is under 0.01 eV. No transition at that point up to 3.0 eV higher has a mean Kane energy of 1 eV.", "The polarisations' onsets lie close together: their spread, from where one reaches 1 per μm to where all do, is 0.04 eV.", "Up to 10 eV, the mean ε₂, smoothed by 0.1 eV, has peaks of 1.7 at 2.9 eV and 5.4 at 7.4 eV.", "The mean index rises by 0.1336 from 656 to 486 nm, for an Abbe number of 8.2, which doesn't count, since the crystal absorbs at or near those wavelengths.", "Sunlight (AM1.5G) offers 4.2 mA/cm² above the band gap of 2.68 eV, of which a film 500 nm thick on a mirror, with no reflection at its front, absorbs 3.9. With only the radiative loss of a perfect absorber with that gap, a film's efficiency would be 8.5%. That is as uncertain as the absorption near the edge.", "The shift exceeds the gap that it corrects, so the strength of the absorption near the edge is uncertain. Where that absorption is strong, the index is uncertain too, even at long wavelengths. In a magnet one shift for all transitions is crude, and those within an ion's own shell, which colour many such crystals, are missing. Local fields, which are strong in a molecule or a molecular ion, would lower the index most along its bonds, and can halve the birefringence. If p, d or f levels of I form a band edge, spin–orbit coupling mixes them, which can brighten a weak or forbidden transition, though not one that parity forbids. r²SCAN misplaces the f levels of Eu, so the transitions from or to them are unreliable.", "The remaining notes are on the crystal's structure and ground state.", "Its Eu has a moment of about 6 μB, which marks it as trivalent, or nearly so. The real trivalent ion has no moment in its ground state, since its orbital moment, which is left out here, cancels its spin. r²SCAN also puts its one empty majority-spin 4f level at or just above the Fermi level, which closes any real gap or makes it far too narrow.", "The magnetic order is undecided, since the lowest states are too close to rank with confidence.", "The ground state's band edges weren't searched for again with spin–orbit coupling, so its gap with that may be too wide."]}, "run_times": {"this_property": ["HSE06 single point with band energies (52 atoms, 8 k-points, bands at 4 k-points, spin-polarised): 2.0 min on 32 vCPUs (AMD EPYC).", "r²SCAN single point with independent-particle optics (52 atoms, 60 k-points, 30-point k-mesh for the optics, 468 bands, k·p interpolation between the k-points, spin-polarised): 3.1 min on 16 vCPUs (AMD EPYC).", "r²SCAN single point with independent-particle optics (52 atoms, 60 k-points, 1 k-point for the optics, 108 empty bands, spin-polarised): 5.9 min on 16 vCPUs (AMD EPYC).", "Together these used 3.5 vCPU-hours."]}}